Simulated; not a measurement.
{"formula": "MnFe3P2", "space_group": "Pmc2_1", "property": "Bader charges", "method": {"name": "r²SCAN, with Bader's analysis of the density", "program": "our DFT code", "known_error": "In our tests on over 100 crystals, our DFT code's and VASP's mean charges of an element differed by 0.01 e in the median, and by about 0.3 e at most, in perchlorates, where our DFT code's match a calculation with all the electrons."}, "notes": ["Sites are numbered by element in the order of the structure's list, and are given only where an element's atoms differ by 0.05 e or more.", "A Bader charge is not an oxidation state: in a salt it's usually smaller, and in an alloy it also counts how the atoms share the space.", "Our own script averages the atoms' charges, and gives any maximum of the density on a bond between two like atoms of a non-metal or metalloid to those atoms.", "Electrons between the atoms, as in an electride, count as an atom's unless the density has a maximum there.", "The remaining notes are on the crystal's structure and ground state.", "r²SCAN puts the magnetic metals Cr, Fe and Co too low in energy beside many of their compounds, so one that has been made can seem unstable, most of all where that element is among its competing phases.", "r²SCAN can give a metal moments that are too large, or that the real one lacks, and can choose the wrong order."], "structure": {"cell": {"a": 3.495, "b": 6.593, "c": 5.899}, "sites": [["Mn", "2a", 0, 0.0781, 0], ["Fe", "2a", 0, 0.3158, 0.3706], ["Fe", "2b", 0.5, 0.1871, 0.6709], ["Fe", "2b", 0.5, 0.4229, 0.0435], ["P", "2a", 0, 0.3744, 0.7431], ["P", "2b", 0.5, 0.1243, 0.2986]], "relaxed_in": "r²SCAN", "starting_structure": "a guess, made by putting other elements into another crystal's structure, and relaxing or resizing it with learned potentials"}, "values": {"mean_charges_e": {"Mn": 0.86, "Fe": 0.31, "P": -0.89}, "charges_of_unlike_sites_e": {"Fe1": 0.15, "Fe2": 0.11, "Fe3": 0.66, "P1": -0.86, "P2": -0.92}, "mean_basin_volumes_Å3": {"Mn": 9.8, "Fe": 10.1, "P": 14.0}}, "ground_state": {"method": "r²SCAN", "program": "our DFT code", "energy_above_hull_meV_per_atom": 27, "magnetic_order": "ferromagnetic"}, "run_times": {"this_property": ["Our DFT code, r²SCAN single point with Bader charges (12 atoms, 600 k-points, spin-polarised): 98 s on 16 vCPUs (AMD EPYC)."]}}